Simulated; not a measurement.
{"material": "amorphous SiO₂/largely crystalline HfO₂ with an oxide layer of 75% Th and 25% Ba", "family": "dipole layers between amorphous silica and largely crystalline hafnia", "design": {"dopant": "Th", "codopant": "Ba", "share": 25}, "added_cations_1e14_per_cm2": {"Ba": 1.81, "Th": 5.44}, "method": "Learned potentials made this structure. NEP89 quenched the two films, and PET-MAD relaxed them, and then, with every mass set to 25 u, melted the middle of the stack at 5000 K, held it at 3200 K for 4.5 ps, cooled it to 1400 K in 9 ps and then to 100 K, and relaxed it. r²SCAN at 500 eV (PAW, Γ point, dipole correction) then relaxed it for up to 12 steps, towards 0.12 eV/Å. Atoms tagged 0 stayed where the potentials put them, and those tagged 2 moved as one body. The undoped stacks' and crystalline oxides' values were calculated beforehand in the DFT code, with the same PAW files. A threshold shift is the vacuum step of a blank, which is the same stack with a layer of HfO₂, less this stack's.", "check_against_measurements": "This method missed its check: for six elements, differences between mean shifts were 0.32 V off, where 0.25 was allowed and predicting no change gives 0.44. That supports a large change's direction, and not its size. The other quantities are unchecked. No measured shift was compared for Ba. No measured shift was compared for Th.", "limits": "There is no silicon channel, gate metal or fixed charge, and the layer was put at the interface by hand. The potentials have no explicit long-range electrostatics. PET-MAD's energies favour large dipoles more than r²SCAN's do, so it probably exaggerates differences between layers. The slab's free faces can set its gap. The melt's height is fixed by an assumed volume for each oxide, which the added thickness mostly repeats.", "note": "This is one small glass. Its step scatters from glass to glass by 0.6 to 1.2 V, depending on the layer, so only the mean of many is a prediction. A state's shares are as the DFT code divides it among the atoms, and another division would give other shares.", "zero_of_the_shifts": "The blank only adds HfO₂ to HfO₂, which should shift nothing, yet its vacuum step lies 0.26 ± 0.05 V from that of the stack with no layer, for an unknown cause. So the zero of these shifts is unsure by about that much, and those from the blank were mostly more negative than the measured ones.", "threshold_shift_of_all_cells_V": {"mean": -0.793, "standard_error": 0.072, "cells": 128, "mean_from_the_stack_with_no_layer": -0.529}, "r2SCAN": {"vacuum_step_hafnia_less_silica_eV": -0.868, "slab_gap_eV": 4.006, "highest_filled_state_shares": {"O": 0.96, "Si": 0.0, "Hf": 0.04, "Th": 0.0, "Ba": 0.0}, "lowest_empty_state_shares": {"O": 0.35, "Si": 0.0, "Hf": 0.26, "Th": 0.38, "Ba": 0.0}, "threshold_shift_V": -0.56, "largest_force_left_eV_per_angstrom": 0.088, "dopants": {"Ba": {"effective_coordination_number": 6.38, "oxygen_bond_angstrom": 2.743, "share_of_its_oxygens_on_Si": 0.54, "share_of_its_oxygens_on_Hf": 0.62}, "Th": {"effective_coordination_number": 5.81, "oxygen_bond_angstrom": 2.338, "share_of_its_oxygens_on_Si": 0.39, "share_of_its_oxygens_on_Hf": 0.58}}, "Si_O_Si_bridges": 41, "oxygens_on_one_Si": 14, "O_O_bonds": 0}, "structure_from_the_learned_potentials": {"cell_angstrom": [10.5, 10.5, 30.0], "elements": "O Si Si Si O O O Si O O O Si Si O Si O Si Si Si O Si O O Si O O O Si Si O O O O O Si O O Si O O Si O O O O Si O O Si O O O O Si O Si O O O Si Si O O Si O O O O O O O O O O O O O O O Hf O O O Hf O O O Hf O O Hf O Hf O O O O Hf O O O Hf O O Hf O O Hf Hf Hf O O O Hf O Hf O O O O O Hf Hf Hf Hf O O O Hf Hf O O Hf O O O Hf Hf Hf O Hf O O O O Th O Th Ba Ba O O O Th Th O O O O O Th O O O Th O", "tags": "0011110000011011100100011010011000111010011111001101010011111000110111101221211111121212122121112112222112212112212122121212211112221222112122211111111111111111111111", "positions_angstrom": [[3.377, 3.662, 5.959], [4.443, 4.417, 6.943], [7.261, 6.697, 9.043], [3.569, 10.095, 14.798], [7.844, 4.321, 12.231], [0.392, 6.447, 12.214], [4.053, 10.207, 8.408], [3.452, 9.07, 7.405], [10.32, 10.194, 5.773], [0.429, 7.787, 7.056], [9.6, 4.135, 7.271], [3.264, 8.754, 12.142], [4.238, 10.356, 10.016], [0.727, 4.237, 5.316], [6.771, 0.579, 11.45], [5.536, 0.747, 10.393], [0.482, 7.818, 11.404], [1.226, 7.245, 8.405], [0.24, 4.218, 8.389], [2.933, 0.524, 10.683], [5.361, 7.169, 6.888], [0.87, 9.965, 8.228], [9.397, 2.346, 5.282], [6.487, 0.62, 14.574], [0.628, 1.422, 10.096], [4.699, 8.564, 6.501], [8.647, 5.267, 16.069], [9.644, 3.925, 5.684], [10.428, 0.563, 8.903], [1.681, 8.759, 11.967], [9.132, 10.334, 9.514], [4.219, 6.012, 6.82], [7.773, 5.666, 7.915], [6.551, 6.678, 5.896], [2.011, 1.793, 10.944], [5.53, 3.724, 10.747], [10.163, 3.879, 9.844], [0.819, 9.331, 6.728], [8.843, 9.608, 17.726], [2.749, 7.837, 8.243], [1.814, 3.294, 6.162], [8.311, 7.867, 9.385], [3.628, 9.952, 13.183], [8.74, 7.8, 14.222], [7.698, 10.184, 15.033], [3.933, 5.744, 12.308], [6.019, 4.172, 6.551], [0.948, 5.666, 8.501], [8.597, 9.09, 10.398], [7.255, 9.537, 11.188], [9.992, 1.498, 7.65], [9.628, 8.699, 11.566], [1.41, 1.772, 5.752], [4.064, 4.058, 10.064], [2.364, 9.515, 6.277], [7.235, 5.285, 6.406], [3.7, 7.3, 12.748], [2.876, 3.051, 10.456], [0.687, 7.765, 9.815], [7.958, 6.144, 17.207], [6.522, 4.814, 11.486], [4.112, 3.984, 8.468], [5.928, 7.349, 8.416], [10.37, 1.303, 6.068], [6.936, 5.935, 10.405], [1.407, 2.129, 12.396], [1.483, 3.366, 7.76], [6.229, 0.648, 12.986], [4.218, 8.935, 10.829], [7.992, 1.6, 11.342], [3.696, 5.526, 10.7], [8.346, 4.826, 5.289], [2.889, 0.895, 15.503], [3.43, 5.321, 22.9], [10.429, 0.07, 22.897], [3.21, 10.177, 20.247], [6.928, 7.848, 22.71], [7.478, 3.947, 20.152], [3.064, 8.715, 15.343], [6.907, 9.008, 18.115], [6.679, 5.284, 17.837], [2.519, 3.739, 20.348], [10.488, 0.159, 15.799], [10.43, 3.847, 24.286], [0.201, 7.664, 15.893], [8.678, 2.553, 24.657], [0.99, 2.696, 16.357], [1.679, 1.183, 23.18], [4.116, 3.401, 16.12], [5.178, 7.805, 24.666], [3.43, 3.845, 24.283], [0.001, 1.366, 18.78], [5.181, 1.182, 23.18], [6.257, 7.603, 19.29], [10.429, 8.919, 20.158], [7.202, 1.555, 18.29], [3.428, 2.594, 22.697], [9.303, 9.085, 15.733], [8.855, 1.493, 20.866], [1.683, 4.993, 24.717], [3.429, 0.067, 22.894], [8.679, 6.439, 23.197], [1.678, 2.553, 24.651], [1.099, 7.036, 18.617], [4.818, 4.968, 17.065], [8.68, 10.25, 24.714], [10.43, 5.323, 22.904], [7.038, 5.836, 20.088], [10.428, 9.102, 24.293], [1.882, 8.805, 19.595], [7.359, 9.847, 19.954], [5.179, 2.552, 24.652], [10.422, 2.598, 22.699], [1.361, 0.888, 17.109], [5.18, 4.992, 24.716], [10.322, 6.369, 20.014], [10.42, 7.85, 22.711], [8.676, 7.806, 24.672], [5.173, 10.291, 15.213], [6.928, 2.596, 22.698], [10.366, 4.433, 19.819], [8.679, 1.186, 23.183], [9.269, 10.358, 19.555], [5.181, 6.434, 23.194], [6.931, 3.845, 24.285], [8.729, 6.43, 18.6], [5.175, 5.946, 21.008], [5.2, 9.935, 18.182], [3.4, 1.918, 20.274], [3.429, 9.101, 24.289], [6.931, 5.321, 22.902], [1.68, 10.248, 24.711], [0.108, 2.644, 20.54], [5.178, 10.248, 24.712], [1.676, 7.806, 24.664], [8.681, 4.994, 24.718], [6.815, 2.146, 20.137], [3.273, 5.597, 20.298], [6.929, 9.1, 24.292], [1.615, 6.453, 21.076], [1.679, 6.436, 23.194], [6.93, 0.068, 22.897], [3.427, 7.846, 22.709], [8.595, 6.498, 21.102], [3.548, 7.684, 19.747], [10.07, 6.039, 14.295], [5.564, 5.589, 12.584], [2.268, 7.138, 16.652], [6.168, 7.72, 14.174], [8.88, 2.607, 16.399], [1.556, 1.397, 21.069], [4.551, 6.42, 15.901], [2.942, 1.534, 18.328], [9.627, 3.015, 11.782], [2.08, 3.315, 14.562], [1.836, 9.468, 17.779], [3.162, 4.649, 13.147], [1.57, 5.428, 15.329], [5.227, 1.09, 21.047], [6.502, 1.998, 15.373], [5.031, 9.067, 20.723], [3.423, 5.467, 18.29], [7.445, 7.61, 16.636], [10.28, 3.735, 13.851], [4.987, 1.54, 17.231], [5.049, 2.84, 19.188]]}, "structure_after_r2SCAN": {"cell_angstrom": [10.5, 10.5, 30.0], "elements": "O Si Si Si O O O Si O O O Si Si O Si O Si Si Si O Si O O Si O O O Si Si O O O O O Si O O Si O O Si O O O O Si O O Si O O O O Si O Si O O O Si Si O O Si O O O O O O O O O O O O O O O Hf O O O Hf O O O Hf O O Hf O Hf O O O O Hf O O O Hf O O Hf O O Hf Hf Hf O O O Hf O Hf O O O O O Hf Hf Hf Hf O O O Hf Hf O O Hf O O O Hf Hf Hf O Hf O O O O Th O Th Ba Ba O O O Th Th O O O O O Th O O O Th O", "tags": "0011110000011011100100011010011000111010011111001101010011111000110111101221211111121212122121112112222112212112212122121212211112221222112122211111111111111111111111", "positions_angstrom": [[3.377, 3.662, 5.959], [4.443, 4.417, 6.943], [7.26, 6.701, 9.044], [3.336, 9.925, 14.792], [7.864, 4.358, 12.219], [0.2, 6.346, 12.161], [4.053, 10.207, 8.408], [3.452, 9.07, 7.405], [10.32, 10.194, 5.773], [0.429, 7.787, 7.056], [9.6, 4.135, 7.271], [3.174, 8.611, 12.126], [4.154, 10.267, 10.04], [0.727, 4.237, 5.316], [6.661, 0.513, 11.506], [5.401, 0.697, 10.482], [0.377, 7.732, 11.39], [1.226, 7.245, 8.405], [0.24, 4.218, 8.389], [2.799, 0.362, 10.678], [5.361, 7.169, 6.888], [0.87, 9.965, 8.228], [9.397, 2.346, 5.282], [6.289, 0.46, 14.64], [0.619, 1.447, 10.07], [4.699, 8.564, 6.501], [8.487, 5.056, 16.063], [9.644, 3.925, 5.684], [10.428, 0.563, 8.903], [1.59, 8.61, 12.008], [9.13, 10.356, 9.537], [4.219, 6.012, 6.82], [7.773, 5.666, 7.915], [6.551, 6.678, 5.896], [2.005, 1.716, 10.946], [5.586, 3.707, 10.704], [10.137, 3.87, 9.826], [0.819, 9.331, 6.728], [8.551, 9.31, 17.728], [2.749, 7.837, 8.243], [1.814, 3.294, 6.162], [8.312, 7.879, 9.349], [3.507, 9.806, 13.182], [8.475, 7.61, 14.206], [7.383, 9.902, 15.124], [3.866, 5.595, 12.343], [6.019, 4.172, 6.551], [0.948, 5.666, 8.501], [8.557, 9.096, 10.384], [7.192, 9.513, 11.142], [9.992, 1.498, 7.65], [9.566, 8.677, 11.561], [1.41, 1.772, 5.752], [4.091, 3.975, 10.064], [2.364, 9.515, 6.277], [7.235, 5.285, 6.406], [3.611, 7.161, 12.736], [2.974, 2.888, 10.446], [0.651, 7.753, 9.807], [7.712, 5.862, 17.2], [6.521, 4.82, 11.482], [4.112, 3.984, 8.468], [5.928, 7.349, 8.416], [10.37, 1.303, 6.068], [6.914, 5.978, 10.428], [1.388, 2.051, 12.386], [1.483, 3.366, 7.76], [6.112, 0.506, 13.043], [4.131, 8.822, 10.816], [7.852, 1.568, 11.415], [3.63, 5.393, 10.737], [8.346, 4.826, 5.289], [2.57, 0.684, 15.473], [3.122, 4.996, 22.92], [10.121, -0.255, 22.917], [2.91, 9.908, 20.241], [6.621, 7.523, 22.73], [7.189, 3.693, 20.184], [2.895, 8.518, 15.332], [6.611, 8.7, 18.096], [6.458, 4.933, 17.779], [2.244, 3.456, 20.356], [10.171, -0.008, 15.826], [10.122, 3.522, 24.306], [-0.0, 7.498, 15.807], [8.37, 2.228, 24.677], [0.762, 2.507, 16.384], [1.372, 0.859, 23.199], [3.895, 3.158, 16.155], [4.871, 7.481, 24.685], [3.122, 3.521, 24.302], [-0.311, 1.113, 18.779], [4.874, 0.858, 23.2], [5.895, 7.272, 19.216], [10.125, 8.727, 20.177], [6.956, 1.242, 18.419], [3.12, 2.27, 22.716], [9.054, 8.881, 15.749], [8.534, 1.192, 20.904], [1.376, 4.668, 24.736], [3.122, -0.257, 22.914], [8.372, 6.114, 23.217], [1.371, 2.228, 24.67], [0.786, 6.805, 18.626], [4.564, 4.746, 17.078], [8.372, 9.925, 24.733], [10.123, 4.998, 22.924], [6.756, 5.574, 20.092], [10.121, 8.778, 24.312], [1.541, 8.59, 19.564], [7.053, 9.454, 19.957], [4.872, 2.227, 24.672], [10.114, 2.273, 22.718], [1.091, 0.692, 17.097], [4.872, 4.667, 24.735], [10.041, 6.066, 20.028], [10.113, 7.525, 22.731], [8.369, 7.482, 24.692], [4.911, 10.216, 15.245], [6.62, 2.271, 22.717], [10.071, 4.131, 19.824], [8.371, 0.861, 23.202], [8.918, 10.102, 19.542], [4.874, 6.11, 23.213], [6.623, 3.52, 24.305], [8.438, 6.153, 18.618], [4.882, 5.698, 21.025], [4.923, 9.658, 18.142], [3.105, 1.63, 20.287], [3.122, 8.776, 24.309], [6.624, 4.996, 22.922], [1.373, 9.923, 24.73], [-0.198, 2.344, 20.562], [4.871, 9.923, 24.731], [1.369, 7.482, 24.684], [8.374, 4.669, 24.737], [6.516, 1.899, 20.242], [2.982, 5.317, 20.308], [6.622, 8.776, 24.311], [1.306, 6.108, 21.096], [1.372, 6.111, 23.214], [6.623, -0.257, 22.917], [3.12, 7.521, 22.728], [8.305, 6.204, 21.113], [3.183, 7.426, 19.765], [9.82, 5.876, 14.233], [5.511, 5.492, 12.599], [2.014, 6.945, 16.652], [5.905, 7.594, 14.265], [8.658, 2.46, 16.624], [1.255, 1.113, 21.085], [4.277, 6.205, 15.94], [2.687, 1.275, 18.327], [9.574, 2.929, 11.728], [1.91, 3.173, 14.6], [1.552, 9.237, 17.747], [3.117, 4.512, 13.212], [1.333, 5.254, 15.306], [4.924, 0.78, 21.07], [6.364, 1.814, 15.475], [4.711, 8.746, 20.696], [3.164, 5.225, 18.307], [7.174, 7.309, 16.635], [10.186, 3.594, 13.786], [4.76, 1.296, 17.289], [4.781, 2.572, 19.246]]}, "run_times": ["melt and quench of 2 cells with the learned potential PET-MAD, 64 runs (166 atoms): 2,287 to 4,981 s each on 4 vCPUs (AMD EPYC, Intel Xeon).", "r²SCAN relaxation, 128 runs (166 atoms): 161 to 1,592 s each on 16 vCPUs (AMD EPYC, Intel Xeon).", "HSE06 single point, 4 runs (166 atoms): 442 to 631 s each on 16 vCPUs (AMD EPYC)."]}